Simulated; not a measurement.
{"formula": "Hg2ReF6", "space_group": "P-31m", "property": "plasma frequency and Fermi velocity", "method": {"name": "r²SCAN+rVV10", "program": "The DFT code and BoltzTraP2 26.3.1", "known_error": "In our tests on 28 metals, its plasma frequencies missed the measured ones by 13% in the median and were mostly too high, most of all in the magnets Fe and FeSn, at 1.7 and 2.6 times the measured."}, "notes": ["BoltzTraP2 interpolated the bands from 1586 irreducible k-points. The sums over the Fermi surface are at 300 K, without spin–orbit coupling, averaged over magnetic domains. The plasma frequency is Drude's, unscreened. All electrons are taken to have one mean free path λ, which isn't calculated. Correlations that make electrons heavier are left out.", "These are the figures of the magnetic order that is given, and can change much with that order.", "The remaining notes are on the crystal's structure and ground state.", "Without a U, r²SCAN+rVV10 can turn an insulating oxide or halide with moments into a metal.", "The magnetic orders were compared without spin–orbit coupling, which is strong on Re, and can change which is lowest.", "r²SCAN+rVV10 can give a metal moments that are too large, or that the real one lacks, and can choose the wrong order."], "caution": "The crystal's structure or ground state is in some doubt; see the notes after the results.", "structure": {"cell": {"a": 4.874, "c": 7.149}, "sites": [["Hg", "2c", "1/3", "2/3", 0], ["Re", "1b", 0, 0, 0.5], ["F", "6k", 0.3088, 0, 0.3431]], "relaxed_in": "r²SCAN+rVV10", "starting_structure": "a calculated one from the Alexandria database"}, "values": {"plasma_frequency_eV": 1.81, "rms_fermi_velocity_1e5_m_per_s": 2.16, "resistivity_times_mean_free_path_1e-16_ohm_m2": 49.6, "lowest_plasma_frequency_eV": 0.71, "highest_plasma_frequency_eV": 2.17, "resistivity_times_mean_free_path_along_best_axis_1e-16_ohm_m2": 38.7, "resistivity_times_mean_free_path_along_worst_axis_1e-16_ohm_m2": 114}, "ground_state": {"method": "r²SCAN+rVV10", "program": "dft", "energy_above_hull_meV_per_atom": 20, "magnetic_order": "antiferromagnetic", "kind_of_order_is_decided_in_this_method": false}, "notes_on_the_results": {"notes": ["The plasma frequency is 2.17 eV in the ab plane and 0.71 along c, with a root mean square of 1.81. On their own k-mesh, these sums have 0.44 states per eV and atom at the Fermi level.", "The resistivity times λ is 38.7 × 10⁻¹⁶ Ω m² in the ab plane and 114 along c, with a harmonic mean of 49.6.", "The remaining notes are on the crystal's structure and ground state.", "The crystal lies 20 meV per atom above another structure of this formula, one from our own calculations in space group C2/m.", "The magnetic order is undecided, since the lowest states are too close to rank with confidence.", "In its magnetic order, a distortion strains the crystal by up to 0.8% and shifts atoms by up to 0.08 Å, which is averaged out in the structure that is given."]}, "run_times": {"this_property": ["r²SCAN+rVV10 single point with band energies, 9 runs (18 atoms, 324 k-points, spin-polarised): from 53 s (bands at 74 k-points) to 1.9 min (bands at 320 k-points) on 16 vCPUs, summing to 13 min.", "BoltzTraP2, band interpolation and Boltzmann transport, 4 runs (18 atoms, 10 bands): from 4 s (74 irreducible k-points) to 16 s (1,586 irreducible k-points) on 4 vCPUs (AMD EPYC), summing to 31 s.", "Together these used 3.5 vCPU-hours."]}}